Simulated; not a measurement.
{"formula": "CoRh4Zn2Ge", "space_group": "P4/mmm", "property": "magnetic moments under pressure", "method": {"name": "r²SCAN, from cells of slightly less and more volume with the shape and atoms relaxed, at 0 K", "program": "dft", "known_error": "In our tests of r²SCAN on three strongly magnetic metals, the net moment's fall with pressure was within 12% of the measured one in two of them, but three times too small in YFe₂, and in 29 crystals whose d ln m/d ln V was 1 or more, another meta-GGA found no magnetic order in half, and typically differed by a factor of two in the rest."}, "notes": ["The remaining notes are on the crystal's structure and ground state.", "r²SCAN puts the magnetic metals Cr, Fe and Co too low in energy beside many of their compounds, so one that has been made can seem unstable, most of all where that element is among its competing phases.", "r²SCAN can give a metal moments that are too large, or that the real one lacks, and can choose the wrong order."], "caution": "Some of these results are doubtful; see the notes after them.", "structure": {"cell": {"a": 4.224, "c": 5.935}, "sites": [["Co", "1a", 0, 0, 0], ["Rh", "4i", 0, 0.5, 0.2541], ["Zn", "1b", 0, 0, 0.5], ["Zn", "1c", 0.5, 0.5, 0], ["Ge", "1d", 0.5, 0.5, 0.5]], "relaxed_in": "r²SCAN", "starting_structure": "a calculated one from the Open Quantum Materials Database"}, "values": {"log_moment_slope_with_log_volume": 0.36, "hydrostatic_bulk_modulus_GPa": 210}, "ground_state": {"method": "r²SCAN", "program": "dft", "energy_above_hull_meV_per_atom": 48, "magnetic_order": "ferromagnetic"}, "notes_on_the_results": {"notes": ["With 2% less and more volume (steps of 0.02 in ln V), and the shape and atoms relaxed, in the same magnetic order, the pressure changes by +4.41 and −3.99 GPa, which is a bulk modulus of 210 GPa. Each 1% of volume changes a by 0.33% and c by 0.34%.", "The integral of the spin density's size, which is 0.49 μB per atom, changes by −0.72% when squeezed and by +0.70% when stretched, so d ln m/d ln V is 0.36. The net moment changes by −0.017 and +0.017 μB per formula unit.", "Its elastic constants didn't settle whether the structure is mechanically stable, and these results are for it with its symmetry kept."]}, "run_times": {"this_property": ["r²SCAN relaxation in a fixed cell, 5 runs (8 atoms, 810 k-points, spin-polarised): from 18 s (1 step) to 32 s (3 steps) on 16 vCPUs (Intel Xeon), summing to 2.0 min."]}}